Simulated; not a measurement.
{"step": "Mo(C2H5)Br3* → MoBr3* + C2H5*", "face": "Mo(110)", "about": "Part of a network of reactions for the thermal atomic layer deposition of Mo on itself. The slab was cut from the crystal at rev-vdW-DF2's lattice (a = 3.149 Å), and is 6.7 Å thick, with its lowest 50% of atoms held. In rev-vdW-DF2's tests of this slab with Cl, CO and an adatom, a finer k-mesh than the energies' moved an energy of adsorption by up to 0.03 eV (1.5%), a wider cell (where the site was the same) by 0.02 eV (0.8%), and more held layers by 0.02 eV (0.9%), where the percentages are of those energies' mean size. ", "method": "Plane-wave PAW DFT in our DFT code. rev-vdW-DF2 made the structures and vibrations, from starts that learned potentials proposed, and r²SCAN+rVV10, optB88-vdW and RPBE are single points on those structures. optB88-vdW is close kin to rev-vdW-DF2, so their agreement shows little, and RPBE has no dispersion, so it binds large fragments too weakly. A star marks what is adsorbed. Each fragment is alone in its cell on a clean face, where a film that grows is crowded and rough. Energies are electronic, with no zero-point energy unless they say so. The slab is Mo64, with its lowest 32 atoms held, in a cell of 1.12 nm² by 25 Å, with a dipole correction. Its k-mesh is 2×2 shifted for structures and 3×3 for energies, which are extrapolated from a Gaussian smearing of 0.2 eV. Each energy had a search for lower electronic states. rev-vdW-DF2's also tested for a magnet, and the other methods have spin only where it found one. Wavenumbers are with the slab held still, so by the reduced mass the stretch of a bond to one of its atoms is too low, by up to about half where that atom is much the lighter. Reactants and products are each at their lowest found, and apart, from runs that aren't among those timed here. Atoms count as bonded within 1.22 times the sum of their covalent radii plus 0.1 Å, and hollows of different stacking aren't told apart.", "search": "The learned potential PET-MAD began 18 scans and 40 guesses with the bonds half made, and refined the lowest, which it also tried at 24 other places. Another learned potential climbed from 32 copies of the lowest tops. DFT tried 3 of the lowest paths, and a lower one may exist. Moves between sites and conformers are taken to be faster than the step. One calculator jumped between all these structures, which is the likely cause of any warning on its trajectory's energy.", "known_errors": ["Against 15 barriers of small molecules on Ru, Rh, Ir and NiAl, derived from measurements (three are those of functionals that match molecular beams, one of them RPBE), the mean absolute error was 0.41 eV (46% of the mean size) in rev-vdW-DF2, 0.50 (55%) in r²SCAN+rVV10, 0.35 (39%) in optB88-vdW and 0.16 (18%) in RPBE. On average rev-vdW-DF2 put the 7 from the gas 0.56 eV (77%) too low, the 5 splittings on the surface 0.29 eV (31%) too low and the 3 recombinations 0.28 eV (22%) too high. In rev-vdW-DF2, 29 differences between them of over 0.2 eV (0.87 on average) were 58% off, and 86% had the right sign. So rev-vdW-DF2 missed our pass mark (0.2 eV and 25%, with differences under 50% off and 85% right in sign). RPBE met it. Trends between faces are barely tested. No measured case had a halogen, a precursor or a large ligand, or was on Mo or a silicide.", "In all 26 whole reactions that were checked against tabulated enthalpies (of metal halides, carbonyls and RuO₄), all four methods put the way from the gaseous precursor to the film too far uphill, by a mean 1.6 to 1.9 eV a molecule (47% to 57% of the mean size). Their spread doesn't show this error, and how it's shared among the steps is unknown.", "A random 162 steps were searched again on PET-MAD alone, about three times as hard and from another seed. In rev-vdW-DF2 its top was over 0.1 eV lower (about 14% of a typical barrier) in 24, and that much higher in 11. Only 10 of the lower ones were converged saddles that lead to the products, and those were at most 0.5 eV lower.", "As a test of the program alone, VASP made r²SCAN+rVV10 single points on the same structures for 1099 steps of smaller fragments without spin. Its barriers differed from our DFT code's by a mean 0.004 eV (0.6% of their mean size), and by at most 0.03."], "outcome": "In DFT a rough band between a minimum of the reactants and one of the products showed no saddle above both, so the top is the highest minimum on it.", "top_above_the_reactants_eV": {"r²SCAN+rVV10": 0.49, "optB88-vdW": 0.47, "RPBE": 0.56}, "rates": {"about": "By transition-state theory, at kT/h over the highest in free energy of the top and the two sides, with no tunnelling, diffusion or count of equivalent paths. Where two fragments meet, a constant is per site, and is to be multiplied by both coverages. The adsorbate's atoms vibrate harmonically on a rigid slab, with imaginary modes and those under 50 cm⁻¹ raised to that, which understates the entropy of what is loosely bound.", "°C": [200, 300, 400], "forward": {"rev-vdW-DF2_zero_point_change_to_the_top_eV": -0.03, "rev-vdW-DF2_prefactor_over_the_top_at_300_°C_per_s": "3.0e+13", "log10_rate_constant_per_s": {"rev-vdW-DF2": [9.0, 9.9, 10.5], "r²SCAN+rVV10": [8.5, 9.4, 10.1], "optB88-vdW": [8.7, 9.6, 10.2], "RPBE": [7.8, 8.9, 9.6], "range": [1.2, 1.0, 0.9], "range_without_RPBE": [0.5, 0.5, 0.4]}}}, "in_rev-vdW-DF2": {"apart": {"Mo(C2H5)Br3*": "Mo to 3 Mo; Br to 3 Mo (×2); Br to 2 Mo; C to 1 Mo", "C2H5*": "C to 3 Mo; H to 1 Mo (×3); C to 1 Mo"}, "along_the_path": {"before": {"eV_against_the_top_on_the_structures_mesh": 0.0, "parting_Mo1–C5_Å": 2.68, "bonded": "Mo to 4 Mo; Br to 3 Mo (×2); Br to 2 Mo; C to 2 Mo; H to 1 Mo"}, "top": {"eV_against_the_top_on_the_structures_mesh": 0.0, "parting_Mo1–C5_Å": 2.68, "bonded": "Mo to 4 Mo; Br to 3 Mo (×2); Br to 2 Mo; C to 2 Mo; H to 1 Mo"}, "after": {"eV_against_the_top_on_the_structures_mesh": -1.05, "parting_Mo1–C5_Å": 4.71, "bonded": "Mo to 4 Mo; Br to 3 Mo (×2); Br to 2 Mo; C to 3 Mo; H to 1 Mo (×3); C to 1 Mo"}}, "at_the_top": {"bonds_to_the_slab_Å": {"Mo1–Mo(s)": [2.42, 2.6, 2.65, 3.38], "Br2–Mo(s)": [2.65, 2.76, 2.81], "Br3–Mo(s)": [2.79, 2.8, 2.87], "Br4–Mo(s)": [2.68, 2.95], "C5–Mo(s)": [2.35, 2.45], "H6–Mo(s)": [2.0]}, "own_bonds_Å": {"Mo1–Br2": 3.11, "Mo1–Br3": 2.71, "Mo1–Br4": 2.61, "Mo1–C5": 2.68, "C5–H6": 1.16, "C5–C8": 1.54}, "bader_charge_e": -1.57, "bader_charges_e": {"Mo1": 0.46, "Br2": -0.52, "Br3": -0.53, "Br4": -0.51, "C5": -0.38, "C8": 0.02}, "work_function_eV": {"clean": 4.84, "with_it": 4.05}, "d_band_centre_of_the_bonded_atoms_when_clean_eV": -0.21, "largest_move_of_a_slab_atom_Å": 0.27, "wavenumbers_cm-1": "23 33 51 65 70 89 94 109 113 128 132 144 172 181 206 226 297 354 650 901 956 971 1107 1152 1352 1405 1415 1455 2309 2589 2867 2953 3006", "structure_Å": "Mo1 0.00 0.00 1.96; Br2 -0.61 -3.04 2.20; Br3 -2.67 0.27 2.30; Br4 2.54 -0.27 2.48; C5 0.80 2.55 2.14; H6 0.14 3.49 1.98; H7 0.00 2.04 2.76; C8 1.93 2.97 3.10; H9 2.17 2.17 3.82; H10 1.64 3.87 3.67; H11 2.87 3.20 2.57; Mo(s) -0.35 -1.39 0.00; Mo(s) -1.26 1.27 0.00; Mo(s) 2.43 -1.36 0.04; Mo(s) 1.44 1.32 0.25; Mo(s) -2.19 -3.85 0.03; Mo(s) 0.63 -3.98 0.06; Mo(s) -3.12 -1.31 0.02; Mo(s) -4.01 1.28 0.06; Mo(s) 0.54 3.78 0.04"}}, "notes": ["MoBr3* has no energy, as it relaxed to MoBr* + 2 Br*.", "Past the top further bonds part, to give MoBr2* + C2H5* + Br*, so the path doesn't end at the equation's products, and any backward rate follows only from detailed balance."], "run_times": ["a search for a fragment's poses with the learned potential PET-MAD (75 atoms): 496 s on 16 vCPUs (Intel Xeon).", "a search for a step's saddles with the learned potential PET-MAD (75 atoms): 1,843 s on 16 vCPUs (AMD EPYC).", "rev-vdW-DF2 search for a saddle and its ends in our DFT code, with the learned potential PET-MAD choosing the steps, 2 runs (75 atoms): 367 to 8,647 s each on 16 vCPUs (AMD EPYC, Intel Xeon).", "rev-vdW-DF2 relaxation of a slab in our DFT code (64 atoms): 29 s on 16 vCPUs (AMD EPYC).", "rev-vdW-DF2 single point on a slab in our DFT code, with a search for lower electronic states, 3 runs (64 to 75 atoms): 20 to 359 s each on 16 vCPUs (AMD EPYC).", "r²SCAN+rVV10 single point on a slab in our DFT code, with a search for lower electronic states, 2 runs (64 to 75 atoms): 166 to 354 s each on 16 vCPUs (AMD EPYC, Intel Xeon).", "optB88-vdW single point on a slab in our DFT code, with a search for lower electronic states, 2 runs (64 to 75 atoms): 41 to 64 s each on 16 vCPUs (AMD EPYC).", "RPBE single point on a slab in our DFT code, with a search for lower electronic states, 2 runs (64 to 75 atoms): 45 to 228 s each on 16 vCPUs (AMD EPYC, Intel Xeon).", "searches for saddles and their ends with a learned potential, and not DFT (75 atoms): 26 s on one shared H100.", "rev-vdW-DF2 force constants of an adsorbate by finite differences in our DFT code, 2 runs (75 atoms): 665 to 997 s each on 16 vCPUs (Intel Xeon)."]}